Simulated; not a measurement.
{"formula": "As2Se3", "space_group": "R-3m", "property": "band gap", "method": {"name": "HSE06, without phonons or spin–orbit coupling, but for the values that name the coupling", "program": "dft"}, "notes": ["In our tests on 16 gaps under 4 eV, HSE06 with the coupling was 0.2 eV narrower than measured on average, and it can be 1 eV narrower in an ionic crystal."], "structure": {"cell": {"a": 3.772, "c": 28.113}, "sites": [["As", "6c", 0, 0, 0.3956], ["Se", "3a", 0, 0, 0], ["Se", "6c", 0, 0, 0.2193]], "relaxed_in": "r²SCAN+rVV10", "starting_structure": "a calculated one from the Open Quantum Materials Database"}, "values": {"band_gap_eV": 0.81, "gap_type": "direct", "valence_top_at": "Γ", "conduction_bottom_at": "Γ", "least_direct_gap_eV": 0.81, "band_gap_with_spin_orbit_eV": 0.75}, "measured": ["Measured on As2Se3 (phase not stated): optical gap 1.78 eV (single crystal, 298 K, photon energy where absorption coefficient is 100 cm-1).", "Measured on As2Se3 (amorphous): optical gap 1.76 eV (Tauc plot).", "Measured on As2Se3 (phase not stated): smallest direct gap 2.2 eV (single crystal, optical absorption and photoconduction).", "Measured on As2Se3 (phase not stated): smallest direct gap 2.0 eV (single crystal, 300 K, optical absorption)."], "ground_state": {"method": "r²SCAN+rVV10", "program": "dft", "energy_above_hull_meV_per_atom": 36, "band_gap_eV": 0.57, "magnetic_order": "none"}, "notes_on_the_results": {"notes": ["The gap with spin–orbit coupling is HSE06's, less the 0.06 eV that the coupling takes from the gap in r²SCAN on this structure.", "The remaining notes are on the crystal's structure and ground state.", "The crystal lies 36 meV per atom above another structure of this formula, a measured one (COD 9011471) in space group P2_1/c."], "on_the_method": {"known_error": "In our tests on 27 semiconductors to which it gave under 1 eV, HSE06 missed the measured gap by 0.2 eV on average."}}, "run_times": {"this_property": ["HSE06 single point with band energies (5 atoms, 144 k-points, bands at 6 k-points): 15 s on 16 vCPUs (AMD EPYC).", "r²SCAN single point, 2 runs (5 atoms): 6 s (100 k-points) and 7 s (432 k-points) on 4 vCPUs (AMD EPYC).", "r²SCAN single point with band energies, 4 runs (5 atoms, 242 k-points): from 8 s (bands at 51 k-points) to 13 s (bands at 24 k-points) on 4 vCPUs, summing to 40 s.", "r²SCAN+SOC single point with band energies (5 atoms, 144 k-points, with a search for the band edges over many further k-points): 6 s on 16 vCPUs (AMD EPYC).", "Together these used 9.1 vCPU-minutes.", "Of these, the runs added for a study of the band edges with spin–orbit coupling (methods run: r²SCAN, r²SCAN+SOC) used 5.1 vCPU-minutes.", "A calculation may also rest on runs that weren't added for it."]}}